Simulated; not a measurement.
{"fragment": "SiBrCl3", "formula": "SiBrCl3", "face": "C54-TiSi₂(131)", "about": "Part of a network of reactions for the thermal atomic layer deposition of TiSi2 on itself. The slab was cut from the crystal at rev-vdW-DF2's lattice (a = 4.805, b = 8.267, c = 8.541 Å), and is 7.5 Å thick, with its lowest 50% of atoms held and Si and Ti outermost. In rev-vdW-DF2 its surface energy is 10% above that of the lowest face that was tried, (111), at chemical potentials midway between those of the film's equilibria with its two neighbouring solids. In rev-vdW-DF2's tests of this slab with Cl, CO and an adatom, a finer k-mesh than the energies' moved an energy of adsorption by up to 0.01 eV (0.8%), a wider cell (where the site was the same) by 0.008 eV (0.5%), and more held layers by 0.01 eV (0.7%), where the percentages are of those energies' mean size. By rev-vdW-DF2's static energies this ending would take up more Si even at the film's Si-poor limit, so a lone fragment here binds to a face that would probably be partly covered. The film is taken to be this form of the crystal, though it may grow in another, or be amorphous.", "method": "Plane-wave PAW DFT. rev-vdW-DF2 made the structures and vibrations, from starts that learned potentials proposed, and r²SCAN+rVV10, optB88-vdW and RPBE are single points on those structures. optB88-vdW is close kin to rev-vdW-DF2, so their agreement shows little, and RPBE has no dispersion, so it binds large fragments too weakly. A star marks what is adsorbed. Each fragment is alone in its cell on a clean face, where a film that grows is crowded and rough. Energies are electronic, with no zero-point energy unless they say so. The slab is Ti24Si48, with its lowest 36 atoms held, in a cell of 1.11 nm² by 27.5 Å, with a dipole correction. Its k-mesh is 2×2 shifted for structures and 3×3 shifted for energies, which are extrapolated from a Gaussian smearing of 0.2 eV. Each energy had a search for lower electronic states. rev-vdW-DF2's also tested for a magnet, and the other methods have spin only where it found one. Free molecules and solids were relaxed in rev-vdW-DF2 too, in cells and meshes of their own, and each method has one cutoff for them and the slab. Atoms count as bonded within 1.22 times the sum of their covalent radii plus 0.1 Å, and hollows of different stacking aren't told apart. Wavenumbers are with the slab held still, so by the reduced mass the stretch of a bond to one of its atoms is too low, by up to about half where that atom is much the lighter.", "search": "The learned potential PET-MAD relaxed 112 starts, which were made by bringing the free molecule down onto the face, so a form that lies behind a barrier isn't among them. It then tried 96 changes to the lowest. Another learned potential relaxed 144 more starts. DFT relaxed 5 of the proposed structures.", "known_errors": ["Against 9 binding energies of H, O and small molecules on Ru, Rh and Ir, derived from measurements, the mean absolute error was 0.33 eV (29% of the mean size) in rev-vdW-DF2, 0.49 (43%) in r²SCAN+rVV10, 0.33 (29%) in optB88-vdW and 0.29 (25%) in RPBE. In rev-vdW-DF2, all of them were too strong. RPBE's error is mostly that of NH₃ and two alkanes, which it binds too weakly or not at all. In rev-vdW-DF2, 7 differences between them of over 0.2 eV (0.61 on average) were 25% off, and 100% had the right sign. So rev-vdW-DF2 missed our pass mark (0.2 eV and 25%, with differences under 50% off and 85% right in sign). Trends between faces are barely tested. No measured case had a halogen, a precursor or a large ligand, or was on Mo or a compound.", "A random 75 early fragments were searched again, about three times as hard and from another seed. In rev-vdW-DF2 that found a state over 0.1 eV lower (3% of a mean formation energy) in 6 of them, by at most 0.8 eV. The larger ones among them had had about 50 to 65 starts on PET-MAD, where later ones have 112."], "adsorption_energy_eV": {"reaction": "SiBrCl3(g) → SiBrCl3*", "rev-vdW-DF2": -0.93, "r²SCAN+rVV10": -0.92, "optB88-vdW": -1.03, "RPBE": 0.13, "range": "1.16 eV, 154% of their mean size (0.11 eV without RPBE)", "signs": "differ, but only by RPBE's"}, "formation_energy_eV": {"reaction": "3 HCl(g) + SiH4(g) + HBr(g) → SiBrCl3* + 4 H2(g)", "rev-vdW-DF2": -4.04, "r²SCAN+rVV10": -4.18, "optB88-vdW": -4.23, "RPBE": -2.58, "range": "1.65 eV, 44% of their mean size (0.19 eV without RPBE)", "signs": "agree"}, "desorption": {"about": "Whole, by detailed balance with an ideal gas, assuming that every collision sticks with no barrier, on 15 sites a nm². It may react sooner. The adsorbate's atoms vibrate harmonically on a rigid slab, with imaginary modes and those under 50 cm⁻¹ raised to that, which understates the entropy of what is loosely bound.", "°C": [200, 300, 400], "rev-vdW-DF2_zero_point_change_on_adsorbing_eV": -0.0, "free_energy_of_adsorption_at_10_Pa_eV": {"rev-vdW-DF2": [0.3, 0.55, 0.79], "r²SCAN+rVV10": [0.32, 0.56, 0.8], "optB88-vdW": [0.21, 0.45, 0.69]}, "log10_rate_constant_per_s": {"rev-vdW-DF2": [7.0, 8.5, 9.6], "r²SCAN+rVV10": [7.1, 8.6, 9.7], "optB88-vdW": [6.0, 7.7, 8.8], "range": [1.1, 0.9, 0.9]}, "unbound_at_this_structure_or_too_weakly_bound_for_a_rate_in": ["RPBE"]}, "in_rev-vdW-DF2": {"bonded": "Cl to 1 Ti; Br to 1 Ti", "bonds_to_the_slab_Å": {"Cl4–Ti(s)": [2.63], "Br5–Ti(s)": [2.77]}, "own_bonds_Å": {"Cl1–Si2": 2.04, "Si2–Cl3": 2.03, "Si2–Cl4": 2.12, "Si2–Br5": 2.3}, "bader_charge_e": -0.19, "bader_charges_e": {"Cl1": -0.7, "Si2": 2.59, "Cl3": -0.72, "Cl4": -0.74, "Br5": -0.61}, "work_function_eV": {"clean": 4.38, "with_it": 3.98}, "d_band_centre_of_the_bonded_atoms_when_clean_eV": 0.95, "largest_move_of_a_slab_atom_Å": 0.08, "wavenumbers_cm-1": "25 31 42 47 58 74 112 124 132 166 189 242 433 522 588", "poses_and_their_eV_above_it_on_the_structures_mesh": [["Cl to 1 Ti; Br to 1 Ti", 0.0], ["Cl to 1 Ti; Br to 1 Ti", 0.03], ["Cl to 1 Ti (×2)", 0.11]], "structure_Å": "Cl1 0.00 0.00 5.39; Si2 0.29 -0.47 3.42; Cl3 1.63 -1.99 3.21; Cl4 1.12 1.28 2.56; Br5 -1.77 -1.02 2.58; Ti(s) 1.60 1.26 -0.02; Ti(s) -2.01 -1.95 -0.01"}, "run_times": ["a search for a fragment's poses with the learned potential PET-MAD (77 atoms): 735 s on 16 vCPUs (Intel Xeon).", "relaxations with a learned potential, and not DFT (77 atoms): 16 s on one shared H100.", "rev-vdW-DF2 relaxation of a slab, 6 runs (72 to 77 atoms): 31 to 242 s each on 16 vCPUs (AMD EPYC, Intel Xeon).", "rev-vdW-DF2 single point on a slab, with a search for lower electronic states, 3 runs (72 to 77 atoms): 82 to 1,055 s each on 16 vCPUs (AMD EPYC, Intel Xeon).", "r²SCAN+rVV10 single point on a slab, with a search for lower electronic states, 2 runs (72 to 77 atoms): 85 to 293 s each on 16 vCPUs (AMD EPYC, Intel Xeon).", "optB88-vdW single point on a slab, with a search for lower electronic states, 2 runs (72 to 77 atoms): 39 to 49 s each on 16 vCPUs (AMD EPYC).", "RPBE single point on a slab, with a search for lower electronic states, 2 runs (72 to 77 atoms): 40 to 66 s each on 16 vCPUs (AMD EPYC, Intel Xeon).", "rev-vdW-DF2 force constants of an adsorbate by finite differences in the DFT code (77 atoms): 1,122 s on 16 vCPUs (Intel Xeon)."]}